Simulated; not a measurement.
{"material": "RuAl(110) on CaWO₄(001) (scheelite structure)", "family": "metal films on ceramics with which they would react", "design": {"metal": "RuAl(110)", "substrate": "CaWO4(001)"}, "interface": "RuAl(110) on CaWO₄(001) (scheelite structure)", "metal_structure": "caesium chloride", "model": "A clean film on a clean face, at 0 K. It is strained to a common cell with at least six of its atoms to a layer, and never to a smaller one or a multiple of that, even where the two lattices match, so it usually meets the face at many different sites. The work of adhesion is the work to part them, or twice the metal's surface energy if that is less. The contact angle follows from it by the Young–Dupré equation.", "method": "r²SCAN+rVV10 with PAW at 450 eV, in the DFT code. The learned potential PET-MAD searched for the face's reconstruction and the film's placing, and DFT relaxed the lowest that it found, with the ceramic's lower half held and the film's outer layers rigid. There is no dipole correction. Each material's crystal and surface energy, and an insulator's band edges, were calculated once beforehand, and aren't among this design's timed runs.", "check_against_measurements": {"summary": "This method failed its check. On 45 pairs that would react, changes in the work of adhesion were 1.3 J/m² from those of liquid drops, mostly read at second hand, where 0.45 was allowed and predicting none gives 0.94. Under half of the large changes had the right sign. The drops' works were divided by 0.78, for temperature. A real drop lies on the products of its reaction, while this film lies on the unreacted crystal. The angle was not scored, and the height and any barrier are unchecked.", "properties": {}}, "warnings": ["There is no Hubbard U, and no spin unless the metal is a magnet, so electrons that pass to the oxide's cations are poorly described.", "The film is perfectly ordered, and none of its elements is let gather at a face. Its contact angle is only formal."], "work_of_adhesion_J_per_m2": 0.86, "work_to_part_J_per_m2": 0.86, "work_to_part_before_sides_relax_J_per_m2": 1.68, "work_to_part_by_PET_MAD_J_per_m2": 0.62, "given_back_as_sides_relax_J_per_m2": {"film": 0.16, "ceramic": 0.65}, "contact_angle_degrees": 133, "metal_surface_energy_J_per_m2": 2.7, "ceramic_surface_energy_mean_of_both_faces_J_per_m2": 0.75, "first_layer_above_highest_ceramic_atom_angstrom": 1.74, "first_layer_to_nearest_ceramic_atom": {"Al–O": {"least_angstrom": 1.97, "mean_angstrom": 2.6, "film_atoms": 9, "film_atoms_near_the_least": 4, "near_means_within_angstrom": 0.35}, "Al–Ca": {"least_angstrom": 3.18, "mean_angstrom": 3.68, "film_atoms": 9, "film_atoms_near_the_least": 3, "near_means_within_angstrom": 0.35}, "Al–W": {"least_angstrom": 3.01, "mean_angstrom": 3.54, "film_atoms": 9, "film_atoms_near_the_least": 3, "near_means_within_angstrom": 0.35}, "Ru–O": {"least_angstrom": 2.08, "mean_angstrom": 2.42, "film_atoms": 9, "film_atoms_near_the_least": 6, "near_means_within_angstrom": 0.35}, "Ru–Ca": {"least_angstrom": 3.15, "mean_angstrom": 3.62, "film_atoms": 9, "film_atoms_near_the_least": 3, "near_means_within_angstrom": 0.35}, "Ru–W": {"least_angstrom": 2.67, "mean_angstrom": 3.38, "film_atoms": 9, "film_atoms_near_the_least": 3, "near_means_within_angstrom": 0.35}}, "in_the_top_angstrom_of_a_cell_of_the_bare_face": "2 O", "area_angstrom2": 108.8, "film_principal_strains": [0.0117, -0.0462], "angle_as_laid_between_film_shortest_in_plane_bond_and_face_shortest_repeat_degrees": 0.0, "k_mesh": [5, 2, 1], "electron_barrier_with_HSE06_edges_eV": 1.38, "ceramic_HSE06_gap_on_its_mesh_eV": 5.69, "barrier_range_over_the_middle_atoms_eV": 0.46, "barrier_definition": "The bulk's HSE06 conduction edge, lined up on the electrostatic potential at the slab's middle atoms, less the slab's r²SCAN+rVV10 Fermi level. The range is the span of those atoms' line-ups. That span is between single sites of a thin, relaxed slab, and isn't the mean's error. In 173 test designs the innermost atoms alone moved the mean by at most about 0.25 eV.", "bulk_HSE06_and_r2SCAN_edges_seconds_on_16_CPUs": 57, "crystals": ["CaWO₄ is indexed in I41/a, with a = 5.217 Å, c = 11.261 Å, as DFT relaxed it. It started from the Crystallography Open Database's entry 9009627, which PET-MAD relaxed first.", "RuAl is indexed in Pm-3m, with a = 2.977 Å, as DFT relaxed it. It started from the Crystallography Open Database's entry 1527371, which PET-MAD relaxed first."], "structure_relaxed_by_PET_MAD": {"cell_angstrom": [[5.217, 0.0, 0.0], [0.0, 20.866, 0.0], [0.0, 0.0, 29.774]], "elements": ["O", "O", "O", "O", "O", "O", "O", "O", "Ca", "Ca", "Ca", "Ca", "W", "W", "W", "W", "O", "O", "O", "O", "O", "O", "O", "O", "O", "O", "O", "O", "O", "O", "O", "O", "Ca", "Ca", "Ca", "Ca", "W", "W", "W", "W", "O", "O", "O", "O", "O", "O", "O", "O", "O", "O", "O", "O", "O", "O", "O", "O", "Ca", "Ca", "Ca", "Ca", "W", "W", "W", "W", "O", "O", "O", "O", "O", "O", "O", "O", "O", "O", "O", "O", "O", "O", "O", "O", "Ca", "Ca", "Ca", "Ca", "W", "W", "W", "W", "O", "O", "O", "O", "O", "O", "O", "O", "Al", "Al", "Al", "Al", "Al", "Al", "Al", "Al", "Al", "Ru", "Ru", "Ru", "Ru", "Ru", "Ru", "Ru", "Ru", "Ru", "Al", "Al", "Al", "Al", "Al", "Al", "Al", "Al", "Al", "Ru", "Ru", "Ru", "Ru", "Ru", "Ru", "Ru", "Ru", "Ru", "Al", "Al", "Al", "Al", "Al", "Al", "Al", "Al", "Al", "Ru", "Ru", "Ru", "Ru", "Ru", "Ru", "Ru", "Ru", "Ru", "Al", "Al", "Al", "Al", "Al", "Al", "Al", "Al", "Al", "Ru", "Ru", "Ru", "Ru", "Ru", "Ru", "Ru", "Ru", "Ru"], "positions_angstrom": [[4.069, 0.885, 5.5], [4.069, 6.101, 5.5], [4.069, 11.318, 5.5], [4.069, 16.534, 5.5], [1.153, 4.341, 5.501], [1.153, 9.557, 5.501], [1.153, 14.774, 5.501], [1.153, 19.99, 5.501], [2.61, 2.612, 6.505], [2.61, 7.829, 6.505], [2.61, 13.045, 6.505], [2.61, 18.262, 6.505], [0.002, 0.004, 6.503], [0.002, 5.221, 6.503], [0.002, 10.437, 6.503], [0.002, 15.654, 6.503], [4.304, 3.931, 7.402], [4.304, 9.147, 7.402], [4.304, 14.364, 7.402], [4.304, 19.58, 7.402], [0.915, 1.295, 7.402], [0.915, 6.512, 7.402], [0.915, 11.728, 7.402], [0.915, 16.945, 7.402], [3.473, 1.25, 8.287], [3.473, 6.466, 8.287], [3.473, 11.683, 8.287], [3.473, 16.899, 8.287], [1.745, 3.975, 8.285], [1.745, 9.191, 8.285], [1.745, 14.408, 8.285], [1.745, 19.624, 8.285], [0.001, 2.611, 9.237], [0.001, 7.827, 9.237], [0.001, 13.044, 9.237], [0.001, 18.26, 9.237], [2.61, 0.003, 9.245], [2.61, 5.219, 9.245], [2.61, 10.436, 9.245], [2.61, 15.652, 9.245], [3.867, 4.403, 10.221], [3.867, 9.62, 10.221], [3.867, 14.836, 10.221], [3.867, 20.053, 10.221], [1.349, 0.814, 10.221], [1.349, 6.03, 10.221], [1.349, 11.247, 10.221], [1.349, 16.463, 10.221], [1.311, 3.426, 11.116], [1.361, 8.661, 11.161], [1.262, 13.851, 11.194], [1.312, 19.058, 11.163], [3.96, 1.79, 11.195], [3.864, 7.004, 11.17], [3.903, 12.242, 11.159], [3.899, 17.452, 11.184], [0.035, -0.047, 12.082], [-0.001, 5.164, 12.074], [0.017, 10.488, 12.085], [-0.033, 15.674, 12.126], [2.61, 2.609, 12.035], [2.623, 7.852, 12.115], [2.601, 13.059, 12.072], [2.601, 18.259, 12.106], [1.826, 1.345, 13.006], [1.737, 6.646, 13.132], [1.854, 11.805, 13.098], [1.78, 16.992, 13.06], [3.353, 3.869, 13.051], [3.497, 9.073, 13.098], [3.357, 14.343, 13.044], [3.38, 19.568, 13.044], [0.73, 4.059, 14.21], [0.915, 9.14, 13.964], [0.657, 14.287, 14.426], [0.738, 19.622, 14.216], [4.536, 1.519, 14.752], [4.395, 6.52, 13.951], [4.483, 11.616, 14.19], [4.346, 17.036, 14.177], [2.62, 0.102, 14.864], [2.675, 5.201, 14.83], [2.608, 10.462, 14.89], [2.537, 15.639, 14.891], [0.293, 2.834, 15.45], [0.134, 7.766, 14.807], [-0.149, 12.929, 15.266], [-0.108, 18.336, 15.151], [1.914, 2.048, 15.75], [1.338, 6.977, 15.898], [1.239, 12.0, 16.158], [1.335, 17.394, 15.842], [4.018, 3.951, 16.272], [4.188, 8.55, 15.928], [3.448, 13.66, 15.752], [3.694, 19.277, 15.869], [4.787, 15.453, 18.004], [6.53, 13.107, 17.89], [8.326, 17.695, 17.987], [4.609, 22.316, 18.034], [6.486, 20.054, 18.01], [8.124, 24.676, 17.845], [4.73, 29.377, 17.945], [6.488, 27.022, 17.88], [8.252, 31.682, 18.07], [7.394, 15.42, 18.037], [3.925, 13.174, 17.685], [5.73, 17.702, 17.694], [7.186, 22.383, 17.779], [3.9, 19.982, 17.818], [5.528, 24.74, 17.808], [7.37, 29.348, 17.883], [3.882, 27.016, 18.039], [5.582, 31.701, 17.847], [6.486, 16.592, 20.053], [8.267, 14.254, 20.044], [4.765, 18.901, 19.996], [6.426, 23.537, 19.982], [8.188, 21.218, 19.989], [4.727, 25.856, 20.077], [6.481, 30.506, 19.999], [8.202, 28.187, 20.045], [4.748, 32.816, 20.005], [5.63, 14.251, 20.054], [7.36, 32.839, 20.034], [3.909, 16.59, 20.081], [5.585, 21.216, 20.072], [7.366, 18.893, 20.053], [3.807, 23.548, 20.02], [5.618, 28.182, 20.034], [7.318, 25.843, 20.021], [3.887, 30.498, 20.06], [4.74, 15.425, 22.169], [6.479, 13.107, 22.169], [8.218, 17.744, 22.169], [4.74, 22.381, 22.169], [6.479, 20.062, 22.169], [8.218, 24.699, 22.169], [4.74, 29.336, 22.169], [6.479, 27.018, 22.169], [8.218, 31.655, 22.169], [7.349, 15.425, 22.169], [3.871, 13.107, 22.169], [5.61, 17.744, 22.169], [7.349, 22.381, 22.169], [3.871, 20.062, 22.169], [5.61, 24.699, 22.169], [7.349, 29.336, 22.169], [3.871, 27.018, 22.169], [5.61, 31.655, 22.169], [6.479, 16.585, 24.274], [8.218, 14.266, 24.274], [4.74, 18.903, 24.274], [6.479, 23.54, 24.274], [8.218, 21.222, 24.274], [4.74, 25.858, 24.274], [6.479, 30.495, 24.274], [8.218, 28.177, 24.274], [4.74, 32.814, 24.274], [5.61, 14.266, 24.274], [7.349, 32.814, 24.274], [3.871, 16.585, 24.274], [5.61, 21.222, 24.274], [7.349, 18.903, 24.274], [3.871, 23.54, 24.274], [5.61, 28.177, 24.274], [7.349, 25.858, 24.274], [3.871, 30.495, 24.274]]}, "structure_relaxed_by_DFT": {"cell_angstrom": [[5.217, 0.0, 0.0], [0.0, 20.866, 0.0], [0.0, 0.0, 29.774]], "elements": ["O", "O", "O", "O", "O", "O", "O", "O", "Ca", "Ca", "Ca", "Ca", "W", "W", "W", "W", "O", "O", "O", "O", "O", "O", "O", "O", "O", "O", "O", "O", "O", "O", "O", "O", "Ca", "Ca", "Ca", "Ca", "W", "W", "W", "W", "O", "O", "O", "O", "O", "O", "O", "O", "O", "O", "O", "O", "O", "O", "O", "O", "Ca", "Ca", "Ca", "Ca", "W", "W", "W", "W", "O", "O", "O", "O", "O", "O", "O", "O", "O", "O", "O", "O", "O", "O", "O", "O", "Ca", "Ca", "Ca", "Ca", "W", "W", "W", "W", "O", "O", "O", "O", "O", "O", "O", "O", "Al", "Al", "Al", "Al", "Al", "Al", "Al", "Al", "Al", "Ru", "Ru", "Ru", "Ru", "Ru", "Ru", "Ru", "Ru", "Ru", "Al", "Al", "Al", "Al", "Al", "Al", "Al", "Al", "Al", "Ru", "Ru", "Ru", "Ru", "Ru", "Ru", "Ru", "Ru", "Ru", "Al", "Al", "Al", "Al", "Al", "Al", "Al", "Al", "Al", "Ru", "Ru", "Ru", "Ru", "Ru", "Ru", "Ru", "Ru", "Ru", "Al", "Al", "Al", "Al", "Al", "Al", "Al", "Al", "Al", "Ru", "Ru", "Ru", "Ru", "Ru", "Ru", "Ru", "Ru", "Ru"], "positions_angstrom": [[4.069, 0.885, 5.5], [4.069, 6.101, 5.5], [4.069, 11.318, 5.5], [4.069, 16.534, 5.5], [1.153, 4.341, 5.501], [1.153, 9.557, 5.501], [1.153, 14.774, 5.501], [1.153, 19.99, 5.501], [2.61, 2.612, 6.505], [2.61, 7.829, 6.505], [2.61, 13.045, 6.505], [2.61, 18.262, 6.505], [0.002, 0.004, 6.503], [0.002, 5.221, 6.503], [0.002, 10.437, 6.503], [0.002, 15.654, 6.503], [4.304, 3.931, 7.402], [4.304, 9.147, 7.402], [4.304, 14.364, 7.402], [4.304, 19.58, 7.402], [0.915, 1.295, 7.402], [0.915, 6.512, 7.402], [0.915, 11.728, 7.402], [0.915, 16.945, 7.402], [3.473, 1.25, 8.287], [3.473, 6.466, 8.287], [3.473, 11.683, 8.287], [3.473, 16.899, 8.287], [1.745, 3.975, 8.285], [1.745, 9.191, 8.285], [1.745, 14.408, 8.285], [1.745, 19.624, 8.285], [0.001, 2.611, 9.237], [0.001, 7.827, 9.237], [0.001, 13.044, 9.237], [0.001, 18.26, 9.237], [2.61, 0.003, 9.245], [2.61, 5.219, 9.245], [2.61, 10.436, 9.245], [2.61, 15.652, 9.245], [3.867, 4.403, 10.221], [3.867, 9.62, 10.221], [3.867, 14.836, 10.221], [3.867, 20.053, 10.221], [1.349, 0.814, 10.221], [1.349, 6.03, 10.221], [1.349, 11.247, 10.221], [1.349, 16.463, 10.221], [1.333, 3.438, 11.047], [1.409, 8.674, 11.084], [1.275, 13.857, 11.128], [1.323, 19.081, 11.104], [3.947, 1.79, 11.118], [3.824, 6.993, 11.09], [3.892, 12.223, 11.08], [3.884, 17.436, 11.104], [0.024, -0.008, 12.148], [-0.002, 5.158, 12.059], [0.036, 10.495, 12.083], [-0.024, 15.676, 12.152], [2.62, 2.619, 11.992], [2.628, 7.854, 12.089], [2.608, 13.055, 12.015], [2.604, 18.26, 12.048], [1.836, 1.361, 12.959], [1.688, 6.644, 13.063], [1.872, 11.814, 13.058], [1.78, 16.996, 13.001], [3.375, 3.874, 13.001], [3.58, 9.047, 13.044], [3.381, 14.329, 12.977], [3.4, 19.547, 12.993], [0.772, 4.034, 14.076], [1.021, 9.112, 13.795], [0.686, 14.303, 14.302], [0.773, 19.623, 14.124], [4.503, 1.464, 14.4], [4.323, 6.522, 13.799], [4.511, 11.578, 14.104], [4.349, 17.009, 14.082], [2.634, 0.078, 14.799], [2.652, 5.219, 14.772], [2.637, 10.438, 14.849], [2.559, 15.639, 14.827], [0.2, 2.776, 15.231], [0.136, 7.762, 14.612], [-0.13, 12.937, 15.142], [-0.08, 18.318, 15.046], [1.753, 1.934, 15.668], [1.24, 6.938, 15.774], [1.257, 12.01, 16.069], [1.393, 17.418, 15.715], [3.926, 3.734, 16.046], [4.259, 8.555, 15.779], [3.459, 13.637, 15.592], [3.732, 19.272, 15.767], [4.782, 15.427, 17.929], [6.53, 13.091, 17.774], [8.345, 17.68, 17.914], [4.549, 22.322, 17.958], [6.486, 20.015, 17.935], [8.063, 24.658, 17.689], [4.739, 29.373, 17.814], [6.376, 27.008, 17.717], [8.262, 31.659, 17.985], [7.385, 15.408, 17.947], [3.929, 13.153, 17.574], [5.731, 17.66, 17.581], [7.135, 22.356, 17.722], [3.905, 19.98, 17.732], [5.45, 24.745, 17.662], [7.374, 29.307, 17.84], [3.762, 27.022, 17.97], [5.593, 31.676, 17.748], [6.478, 16.569, 19.972], [8.267, 14.235, 19.954], [4.766, 18.88, 19.902], [6.374, 23.543, 19.879], [8.173, 21.201, 19.902], [4.722, 25.837, 19.985], [6.465, 30.493, 19.925], [8.195, 28.178, 20.01], [4.732, 32.795, 19.91], [5.628, 14.229, 19.954], [7.343, 32.818, 19.936], [3.904, 16.565, 19.988], [5.568, 21.206, 19.963], [7.364, 18.869, 19.955], [3.756, 23.548, 19.926], [5.61, 28.16, 19.92], [7.306, 25.847, 19.89], [3.882, 30.467, 19.958], [4.728, 15.409, 22.062], [6.466, 13.091, 22.062], [8.205, 17.728, 22.062], [4.728, 22.365, 22.062], [6.466, 20.046, 22.062], [8.205, 24.683, 22.062], [4.728, 29.32, 22.062], [6.466, 27.002, 22.062], [8.205, 31.638, 22.062], [7.336, 15.409, 22.062], [3.858, 13.091, 22.062], [5.597, 17.728, 22.062], [7.336, 22.365, 22.062], [3.858, 20.046, 22.062], [5.597, 24.683, 22.062], [7.336, 29.32, 22.062], [3.858, 27.002, 22.062], [5.597, 31.638, 22.062], [6.466, 16.568, 24.168], [8.205, 14.25, 24.168], [4.728, 18.887, 24.168], [6.466, 23.524, 24.168], [8.205, 21.205, 24.168], [4.728, 25.842, 24.168], [6.466, 30.479, 24.168], [8.205, 28.161, 24.168], [4.728, 32.798, 24.168], [5.597, 14.25, 24.168], [7.336, 32.798, 24.168], [3.858, 16.568, 24.168], [5.597, 21.205, 24.168], [7.336, 18.887, 24.168], [3.858, 23.524, 24.168], [5.597, 28.161, 24.168], [7.336, 25.842, 24.168], [3.858, 30.479, 24.168]]}, "notes_on_the_results": {"warnings": ["The ceramic's top, from which the height is taken, is at its highest O, and 0.26 Å above the bare face's. Of the atoms in its outer 1 Å, 2 of 8 O have risen by 0.23 to 0.26 Å, 3 of 3 W have risen by 0.24 to 0.43 Å and 2 of 8 O have sunk by 0.14 to 0.22 Å. The rest have kept their heights within 0.1 Å.", "By PET-MAD's energies of known phases, these two would react, by 0.34 eV an atom. This is their contact before any new phase has grown."]}, "run_times": ["search of a film's placings with PET-MAD (168 atoms): 341 s on 16 vCPUs (AMD EPYC).", "r²SCAN+rVV10 relaxation of a slab, 5 runs (72 to 168 atoms): 90 to 1,312 s each on 16 vCPUs (Intel Xeon).", "r²SCAN+rVV10 levels of a slab (168 atoms): 189 s on 16 vCPUs (Intel Xeon)."]}